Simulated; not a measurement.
{"formula": "K2CaSnBr6", "space_group": "R3", "property": "effective masses", "method": {"name": "r²SCAN+rVV10 without spin–orbit coupling or phonons, as the bare bands' conductivity masses, averaged over each edge's carriers at 300 K", "program": "The DFT code and BoltzTraP2 26.3.1", "known_error": "In our tests against HSE06 with spin–orbit coupling, r²SCAN's mean masses were 8% off for the electrons of 12 semiconductors and 13% off for the holes of nine, which were mostly too light."}, "notes": ["A carrier's mass is the harmonic mean over directions.", "The distance to the next band is the least at one k-point, among the states within 0.1 eV of the edge.", "A density-of-states mass gives the effective density of states at 300 K, and can lie under the conductivity mass where a band isn't parabolic.", "Spin–orbit coupling on its heavy atoms can change the masses markedly.", "Coordinates of k are in the reciprocal axes of the conventional cell.", "The remaining notes are on the crystal's structure and ground state.", "The gap of a halide in r²SCAN+rVV10 is typically 25 to 35% too narrow, by our tests.", "With spin–orbit coupling a gap in r²SCAN+rVV10 is usually too narrow, so it needn't be nearer the real one than the gap without."], "values": {"electron_mass_mₑ": 1.3, "electron_masses_by_direction_mₑ": {"in the ab plane": 1.4, "along c": 1.2}, "electron_density_of_states_mass_mₑ": 4.0, "effective_density_of_conduction_states_at_300_K_per_cm3": 2e+20, "conduction_bottom_at": "zone-boundary point k = (0.5, 0, 0.5)", "distance_to_the_next_conduction_band_eV": 0.06, "hole_mass_mₑ": 2.4, "hole_masses_by_direction_mₑ": {"in the ab plane": 2.4, "along c": 2.4}, "hole_density_of_states_mass_mₑ": 2.1, "effective_density_of_valence_states_at_300_K_per_cm3": 7.5e+19, "valence_top_at": "zone-boundary point k = (0, 0, 1.5)", "distance_to_the_next_valence_band_eV": 1.11}, "structure": {"cell": {"a": 7.894, "c": 19.509}, "sites": [["K", "3a", 0, 0, 0], ["K", "3a", 0, 0, 0.4978], ["Ca", "3a", 0, 0, 0.7162], ["Sn", "3a", 0, 0, 0.2169], ["Br", "9b", 0.0677, 0.7278, 0.7914], ["Br", "9b", 0.0721, 0.3525, 0.2926]], "relaxed_in": "r²SCAN+rVV10", "starting_structure": "a calculated one from the Alexandria database"}, "ground_state": {"method": "r²SCAN+rVV10", "program": "dft", "energy_above_hull_meV_per_atom": 45, "magnetic_order": "none"}, "notes_on_the_results": {"notes": ["The conduction band comes within 0.02 eV of its bottom at the zone-boundary point k = (0, 0, 1.5) too."]}, "run_times": {"this_property": ["r²SCAN+rVV10 single point with band energies (10 atoms, 3×3×3 k-mesh, bands at 30 k-points): 13 s on 4 vCPUs (Intel Xeon).", "r²SCAN+rVV10 single point with band energies, 4 runs (10 atoms, 3×3×3 k-mesh): from 17 s (bands at 266 k-points) to 36 s (bands at 320 k-points) on 16 vCPUs (Intel Xeon), summing to 1.7 min.", "BoltzTraP2, band interpolation and Boltzmann transport (10 atoms, 4 bands, 488 irreducible k-points): 4 s on 4 vCPUs (AMD EPYC).", "Together these used 28 vCPU-minutes."]}}